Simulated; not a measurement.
{"title": "HCl breaking the Si–C back bond of (*C)₃SiH, on 4H-SiC(0001), with one H on each top Si atom", "sort": "cleavage of a back bond", "process": "chemical etching, by neutral molecules or atoms in a vacuum, with no ions, light or solvent", "equation": "(*C)₃SiH + HCl(g) → (*C)₂SiHCl + *CH", "notation": "A star marks an atom that is bound to the rest of the solid, a dot a dangling bond, and (g) one molecule or atom in the gas.", "surface": "4H-SiC(0001), with one H on each top Si atom.", "molecules": ["HCl, hydrogen chloride"], "series": [{"series": "A molecule breaks one of a surface atom's bonds (the proton's relay: none; the surface: 4H-SiC(0001), with one H on each top Si atom; the site: 1; the bond: to *C (a back bond); the atom's end groups: H; the atom's bonds to the solid: 3)", "what_changes": "the etchant", "here": "HCl"}, {"series": "A molecule breaks one of a surface atom's bonds (the etchant: HCl; the proton's relay: none; the atom's end groups: H; the atom's bonds to the solid: 3; the kind of bond: one to the solid)", "what_changes": "the surface and its site, and where an atom has unlike bonds the one that breaks", "here": "4H-SiC(0001), with one H on each top Si atom; site 1; (*C)₃SiH; bond to *C (a back bond)"}], "method": {"slab": "The slab was cut from the bulk crystal, with 4 bilayers and an H-capped back. The lowest bilayer and its H are held. For this record DFT relaxed all but the 36 held atoms of the slab's 120 (Si₄₈C₄₈H₂₄), in a periodic cell of 10.65 by 10.65 Å at 120° (0.98 nm²) that is 27.5 Å high. The cell's sides and the held atoms' places were set beforehand, with our DFT code, another plane-wave PAW code.", "dft": "Plane-wave PAW DFT in VASP 6.6.1, with a cutoff of 500 eV, the Γ point alone, Gaussian smearing of 0.01 eV and a dipole correction. Each gas is one molecule in a box, at the same cutoff. The PAW datasets are VASP's C_GW_new, Cl_h, H_GW and Si, whose projectors are applied in real space on slabs. Structures were converged on r²SCAN+rVV10's own forces, to 0.03 eV/Å unless a doubt says otherwise, by our optimiser, in which a learned potential only chooses the next point. Each energy is then a single point from a fresh start, with its total moment held at a whole number. Where a closed shell on a slab had orbitals that polarise easily, or a narrow gap, a start with opposed moments was tried too, and a triplet if that won, if the gap was narrow or, in r²SCAN+rVV10, if one atom had filled and empty levels close together. A molecule with a small gap was tried at other total moments. Other methods began from r²SCAN+rVV10's moments, and on a slab kept an open shell's total. The lowest state is given, and that search can miss a lower one. The values in HSE06-D3(BJ), rev-vdW-DF2 and RPBE are such single points on r²SCAN+rVV10's structures, and not those methods' own minima or saddles. RPBE has no dispersion term, so can put a state that dispersion binds, as it does a large adsorbed molecule, far too high. Short launches in RPBE start each run, seed its spins, and print the charges of r²SCAN+rVV10's orbitals, which they then hold still. Their energies and forces, of which VASP can warn, aren't used. HSE06's exact exchange is on VASP's coarser grid (PRECFOCK = Fast), which by an estimate puts about 1% of such cases off by 0.02 to 0.05 eV, or over 10% of a small value.", "search": "Paths were searched with the potential PET-MAD (PET-MAD-S 1.6, learned from r²SCAN without spin), with D3(BJ) added. From 3 choices of reacting atoms it relaxed 97 poses with the bonds half made, tried to climb from 3 of them to saddles, and drove the bonds from 10 other starts, and found 13 paths, repeats included. 2 of the lowest paths were then tried in DFT. The record gives one that runs downhill from the gas if there is one, and otherwise the lowest, preferring those without side reactions. Each saddle has a negative curvature in DFT, and was followed down on both sides. A lower path, or another reaction altogether, may exist. Any barrier between the gas and the path's start wasn't searched for in DFT. Beside those counts, a second search from 23 new starts, with another learned potential, offered DFT one further path. The lowest product was also sought by a second search, from new starts.", "clusters": "A value “on a cluster” is the slab's in HSE06-D3(BJ), plus the named method's less HSE06-D3(BJ)'s on C6H25ClSi6, which is cut from each structure around the reacting atoms, with H on its 19 cut bonds. A gas is its own cluster. Those runs are PySCF's, all-electron and scalar-relativistic (X2C), with density fitting and no counterpoise correction. The functionals are in x2c-TZVPPall with added diffuse functions, and the VV10 and rVV10 terms are evaluated on densities that were converged without them. Whatever the cluster leaves out, such as most of a molecule's binding by dispersion, stays the hybrid's. As a test of the cut, the change from r²SCAN+rVV10 to HSE06-D3(BJ) in the barrier differs by 0.04 eV between cluster and slab, or 1% of that value. In six steps of deposition, ωB97M-V's values on a cluster lay a mean 0.07 eV (6%) from its values on the whole slab in our DFT code, mostly binding more, and 0.19 eV (25%) for one adsorption.", "zero_point_terms": "They are harmonic, from the vibrations of 12 atoms at and around the reacting bonds, with all the others held. DFT's are from central differences of 0.03 Å, which soften the turning of an X–H, so that a free H₂'s or HF's reads up to about 200i cm⁻¹. "}, "known_errors": ["Where 17 saddles from the same search were set against experiments, mostly for small molecules on silicon and metals, r²SCAN+rVV10's energy from the gas was off by 0.38 eV on average (70% of their mean size), and too low in 16. Against seven measured activation energies of eliminations from silanes, halodisilanes and germanes in the gas, r²SCAN+rVV10 with zero-point terms was off by 0.18 eV on average (8%), and missed our mark on the changes between like reactions (0.28 eV off, or about 100% of their mean size). On those molecules ωB97M-V (7%) and CCSD(T) (5%) met our marks. The highest step of one atom's removal didn't predict the measured activation energies of eight whole etches of Si and SiO₂, and missed our mark. Three of those, all by halogens or their atoms, had a stage for which no path to a stable product was found, and the other five were off by 0.8 eV on average (about 80%). These checks, and any counts of repeated searches, are from calculations in our DFT code, another code. The quickest 26 of 28 steps that were searched afresh in both codes had the same sort of outcome, though in one a search found only a part of the path. Their r²SCAN+rVV10 barriers and other energies differed by a mean 0.018 eV (under 2%), and by at most 0.05 eV but for two reaction energies (0.13 and 0.28 eV), whose searches probably found different products. The other 2 weren't compared.", "In a random 44 steps with a whole barrier, a harder search from another seed moved that by a mean 0.04 eV (3%), and lowered no highest saddle by over 0.05 eV, but in two it found only a barrier 0.3 or 0.5 eV (5 or 48%) higher. Of eight with a partial or stray path, it lowered one by 1.05 eV (75% of those barriers' mean). Of 11 with no barrier, it gave a saddle in one. ", "Energies are electronic ones, extrapolated to no smearing, with no zero-point, thermal or entropy terms and no spin–orbit coupling. They hold for this slab and coverage, and the slab's size wasn't varied for this case."], "reacting_bonds": {"mechanism_searched": "The reacting Si atom gains Cl, and the C atom from which it parts gains H.", "site_and_mechanism": "directly", "bonds_to_form": ["Si85–Cl121", "C73–H122"], "bonds_to_break": ["Cl121–H122", "Si85–C73"]}, "outcome": "One saddle was found on the path.", "values": [{"quantity": "barrier", "definition": "The energy of the saddle less that of the path's start.", "eV": {"r²SCAN+rVV10": 2.67, "HSE06-D3(BJ)": 2.65, "rev-vdW-DF2": 2.57, "RPBE": 2.97, "ωB97M-V on a cluster": 2.87}, "agreement": "The slab's 3 methods with dispersion span 0.10 eV, or 4% of r²SCAN+rVV10's value.", "zero_point_term_to_add_eV": {"r²SCAN+rVV10": -0.02}}, {"quantity": "saddle's energy from the gas", "definition": "The energy of the saddle less that of the reactants apart. It's negative where the saddle lies below the gas's level.", "eV": {"r²SCAN+rVV10": 2.55, "HSE06-D3(BJ)": 2.5, "rev-vdW-DF2": 2.45, "RPBE": 3.01, "ωB97M-V on a cluster": 2.75}, "agreement": "The slab's 3 methods with dispersion agree on the sign, and span 0.10 eV, or 4% of r²SCAN+rVV10's value. RPBE, without dispersion, has the same sign as r²SCAN+rVV10.", "zero_point_term_to_add_eV": {"r²SCAN+rVV10": -0.01}}, {"quantity": "reverse barrier", "definition": "The energy of the saddle less that of the path's end.", "eV": {"r²SCAN+rVV10": 1.45, "HSE06-D3(BJ)": 1.49, "rev-vdW-DF2": 1.31, "RPBE": 1.29, "ωB97M-V on a cluster": 1.65}, "agreement": "The slab's 3 methods with dispersion span 0.18 eV, or 12% of r²SCAN+rVV10's value.", "zero_point_term_to_add_eV": {"r²SCAN+rVV10": -0.18}}, {"quantity": "largest rise", "definition": "Each method's own largest rise from one state to a later one, between the reactants and the products, among the states that it calculated. In r²SCAN+rVV10 it's from the path's start to the saddle.", "eV": {"r²SCAN+rVV10": 2.67, "HSE06-D3(BJ)": 2.65, "rev-vdW-DF2": 2.57, "RPBE": 3.01, "ωB97M-V on a cluster": 2.87}, "agreement": "The slab's 3 methods with dispersion span 0.10 eV, or 4% of r²SCAN+rVV10's value.", "zero_point_term_to_add_eV": {"r²SCAN+rVV10": -0.02}}, {"quantity": "adsorption energy", "definition": "The energy of the path's start less that of the reactants apart. It's negative where the gas binds, before it reacts. Only places near the reacting sites were searched.", "eV": {"r²SCAN+rVV10": -0.11, "HSE06-D3(BJ)": -0.16, "rev-vdW-DF2": -0.11, "RPBE": 0.04, "ωB97M-V on a cluster": -0.13}, "agreement": "The slab's 3 methods with dispersion agree on the sign, and span 0.05 eV, or 45% of r²SCAN+rVV10's value. RPBE, without dispersion, has the opposite sign to r²SCAN+rVV10.", "zero_point_term_to_add_eV": {"r²SCAN+rVV10": 0.0}}, {"quantity": "reaction energy", "definition": "The energy of the path's end less that of the reactants apart. It's negative where the step releases energy. The product is the minimum in which this path ends, and may not be the lowest.", "eV": {"r²SCAN+rVV10": 1.1, "HSE06-D3(BJ)": 1.0, "rev-vdW-DF2": 1.14, "RPBE": 1.72, "ωB97M-V on a cluster": 1.1}, "agreement": "The slab's 3 methods with dispersion agree on the sign, and span 0.14 eV, or 13% of r²SCAN+rVV10's value. RPBE, without dispersion, has the same sign as r²SCAN+rVV10.", "zero_point_term_to_add_eV": {"r²SCAN+rVV10": 0.16}}], "rate_constants": {"about": "log₁₀ of rates in s⁻¹ over one saddle at one site, by harmonic transition-state theory. Each takes its method's energies, and r²SCAN+rVV10's quantum vibrations of the atoms that the zero-point terms cover, with those under 50 cm⁻¹ raised to that. The spread is that of the methods with dispersion. It isn't the whole error, since tunnelling, other paths, anharmonic motion and the other atoms' entropy are left out. None is given where a barrier is too low for the theory, or from a molecule that the method binds by under 3kT. They haven't been checked against measurements, and aren't rates of growth or etching.", "tables": [{"of": "From the gas over the saddle. It's for a free site and an ideal gas at 1 Torr, and holds while adsorbed molecules mostly desorb again. None is given where they would mostly fill the site.", "rates": [{"celsius": 25, "log10_per_second": {"r²SCAN+rVV10": -40.2, "HSE06-D3(BJ)": -39.2, "rev-vdW-DF2": -38.5, "RPBE": -47.9, "ωB97M-V on a cluster": -43.5}, "spread_in_decades": 5.0}, {"celsius": 250, "log10_per_second": {"r²SCAN+rVV10": -21.8, "HSE06-D3(BJ)": -21.2, "rev-vdW-DF2": -20.8, "RPBE": -26.2, "ωB97M-V on a cluster": -23.6}, "spread_in_decades": 2.8}, {"celsius": 600, "log10_per_second": {"r²SCAN+rVV10": -11.8, "HSE06-D3(BJ)": -11.5, "rev-vdW-DF2": -11.3, "RPBE": -14.5, "ωB97M-V on a cluster": -13.0}, "spread_in_decades": 1.7}]}, {"of": "From the path's start over the saddle. The molecule can desorb instead, so this doesn't rank gases by how readily they react.", "rates": [{"celsius": 25, "log10_per_second": {"r²SCAN+rVV10": -34.1, "HSE06-D3(BJ)": -33.9, "rev-vdW-DF2": -32.4, "RPBE": null, "ωB97M-V on a cluster": -37.6}, "spread_in_decades": 5.2}, {"celsius": 250, "log10_per_second": {"r²SCAN+rVV10": null, "HSE06-D3(BJ)": -15.1, "rev-vdW-DF2": null, "RPBE": null, "ωB97M-V on a cluster": null}}]}, {"of": "Backwards from the path's end over the saddle.", "rates": [{"celsius": 25, "log10_per_second": {"r²SCAN+rVV10": -8.7, "HSE06-D3(BJ)": -9.4, "rev-vdW-DF2": -6.3, "RPBE": -5.9, "ωB97M-V on a cluster": -12.0}, "spread_in_decades": 5.7}, {"celsius": 250, "log10_per_second": {"r²SCAN+rVV10": 0.8, "HSE06-D3(BJ)": 0.4, "rev-vdW-DF2": 2.1, "RPBE": 2.4, "ωB97M-V on a cluster": -1.1}, "spread_in_decades": 3.2}, {"celsius": 600, "log10_per_second": {"r²SCAN+rVV10": 5.9, "HSE06-D3(BJ)": 5.7, "rev-vdW-DF2": 6.7, "RPBE": 6.9, "ωB97M-V on a cluster": 4.8}, "spread_in_decades": 1.9}]}]}, "notes": ["A separate search over sites and conformers found no product of this equation alone that lies more than 0.05 eV below this path's."], "states": {"about": "All of these are r²SCAN+rVV10's, unless a key names another method. An atom's number is its place in the cell, and a bonded neighbour is any atom within about 1.3 times the sum of the covalent radii, which at a saddle can be a mere contact. Energies count from the surface before the step, with any arriving gas far away. An imaginary wavenumber is from DFT's curvature along a direction that the optimiser's model gave, so its size is roughly a lower limit. Stiff vibrations are the harmonic ones above 1300 cm⁻¹, of the atoms around the reacting bonds alone. A slab's gap and edges are those of the whole thin slab at its k-points, surface states and underside included, so they aren't the material's own. Where a molecule has no bound empty level, its LUMO is a state of its box. The dipole is the whole cell's, and is positive where its positive end is on top. Bader's charges are from VASP's smooth valence density, in basins that critic2 found, and in tests lay up to 0.23 e from those of our DFT code (about 6% of Si's, and 10% of H's). ", "in_order": [{"state": "the surface before the step", "is": "a minimum", "lengths_Å": {"Si85–C73": 1.88}, "stiff_vibrations_per_cm": [2173, 2173, 2183], "bonded_neighbours_Å": {"C73": "Si88 1.88, Si85 1.88, Si89 1.88, Si61 1.89", "Si85": "H109 1.49, C82 1.88, C83 1.88, C73 1.88"}, "bader_charges_e": {"C73": -2.76, "Si85": 2.73}, "gap_eV": {"r²SCAN+rVV10": 2.84, "HSE06-D3(BJ)": 3.44}, "band_edges_from_the_vacuum_eV": {"r²SCAN+rVV10": {"highest_filled": -6.13, "lowest_empty": -3.29}, "HSE06-D3(BJ)": {"highest_filled": -6.51, "lowest_empty": -3.07}}, "dipole_e_Å": -1.04}, {"state": "the arriving gas", "is": "a molecule of HCl", "lengths_Å": {"Cl121–H122": 1.28}, "stiff_vibrations_per_cm": [2979], "bonded_neighbours_Å": {"Cl121": "H122 1.28", "H122": "Cl121 1.28"}, "bader_charges_e": {"Cl121": -0.3, "H122": 0.3}, "homo_lumo_gap_eV": {"r²SCAN+rVV10": 7.79, "HSE06-D3(BJ)": 8.3}}, {"state": "the path's start", "is": "a minimum", "energy_eV": -0.11, "lengths_Å": {"Si85–Cl121": 4.68, "C73–H122": 3.68, "Cl121–H122": 1.28, "Si85–C73": 1.88}, "stiff_vibrations_per_cm": [2161, 2162, 2173, 2936], "bonded_neighbours_Å": {"C73": "Si89 1.88, Si85 1.88, Si88 1.88, Si61 1.89", "Si85": "H109 1.49, C83 1.88, C82 1.88, C73 1.88", "Cl121": "H122 1.28", "H122": "Cl121 1.28"}, "bader_charges_e": {"C73": -2.76, "Si85": 2.73, "Cl121": -0.32, "H122": 0.3, "sum over the atoms from the gas": -0.02}, "gap_eV": {"r²SCAN+rVV10": 2.84, "HSE06-D3(BJ)": 3.44}, "dipole_e_Å": -1.27}, {"state": "the saddle", "is": "a saddle", "energy_eV": 2.55, "lengths_Å": {"Si85–Cl121": 2.54, "C73–H122": 1.32, "Cl121–H122": 1.65, "Si85–C73": 2.17}, "angles_deg": {"H122–Cl121–Si85": 48, "C73–Si85–Cl121": 78, "Cl121–H122–C73": 174, "Si85–C73–H122": 60}, "imaginary_wavenumber_per_cm": 721, "stiff_vibrations_per_cm": [2095, 2235, 2239], "bonded_neighbours_Å": {"C73": "H122 1.32, Si88 1.92, Si89 1.92, Si61 2.00, Si85 2.17", "Si85": "H109 1.50, H122 1.90, C83 1.86, C82 1.86, C73 2.17, Cl121 2.54", "Cl121": "H122 1.65, Si85 2.54", "H122": "C73 1.32, Cl121 1.65, Si85 1.90"}, "bader_charges_e": {"C73": -2.46, "Si85": 2.66, "Cl121": -0.57, "H122": 0.28, "sum over the atoms from the gas": -0.29}, "gap_eV": {"r²SCAN+rVV10": 2.78, "HSE06-D3(BJ)": 3.37}, "dipole_e_Å": -1.26}, {"state": "the path's end", "is": "a minimum", "energy_eV": 1.1, "lengths_Å": {"Si85–Cl121": 2.07, "C73–H122": 1.08, "Cl121–H122": 2.62, "Si85–C73": 2.95}, "stiff_vibrations_per_cm": [2218, 2223, 2226, 3187], "bonded_neighbours_Å": {"C73": "H122 1.08, Si89 1.86, Si88 1.86, Si61 1.87", "Si85": "H109 1.48, H122 1.89, C83 1.87, C82 1.87, Cl121 2.07", "Cl121": "Si85 2.07", "H122": "C73 1.08, Si85 1.89"}, "bader_charges_e": {"C73": -2.01, "Si85": 2.71, "Cl121": -0.74, "H122": -0.12, "sum over the atoms from the gas": -0.86}, "gap_eV": {"r²SCAN+rVV10": 2.76, "HSE06-D3(BJ)": 3.37}, "dipole_e_Å": -1.08, "other_bonds_since_the_reactants": "Si85–H122 formed"}]}, "structures": {"about": "Positions in Å of the reacting groups and the atoms that hold them, with the vacuum along +z. The minima and saddles are r²SCAN+rVV10's. The slab is periodic in its plane, so two bonded atoms may be printed a cell apart.", "the path's start": "Si61 -0.89 4.61 12.76; C73 -0.89 4.61 14.65; C82 -3.55 3.08 14.65; C83 -3.55 6.15 14.65; Si85 -2.66 4.61 15.26; Si88 0.00 3.08 15.26; Si89 0.00 6.15 15.26; H109 -2.66 4.61 16.75; Cl121 -0.93 4.83 19.60; H122 -0.94 4.79 18.32", "the saddle": "Si61 -0.91 4.61 12.83; C73 -0.89 4.61 14.82; C82 -3.57 3.03 14.64; C83 -3.57 6.19 14.64; Si85 -2.98 4.61 15.42; Si88 0.06 3.01 15.28; Si89 0.06 6.22 15.28; H109 -4.00 4.61 16.52; Cl121 -1.77 4.61 17.65; H122 -1.21 4.61 16.10", "the path's end": "Si61 -0.83 4.61 12.72; C73 -0.68 4.61 14.59; C82 -3.62 3.06 14.75; C83 -3.62 6.17 14.75; Si85 -3.38 4.61 15.77; Si88 0.05 3.04 15.26; Si89 0.05 6.18 15.26; H109 -4.59 4.61 16.63; Cl121 -2.13 4.61 17.42; H122 -1.74 4.61 14.83"}, "notes_on_the_results": {"doubts": ["It ends on a hexagonally stacked bilayer, which is one of this polytype's two sorts of terrace."]}, "run_times": ["search for the step's paths with the learned potential PET-MAD and D3(BJ) (122 atoms): 338 s on 16 vCPUs (Intel Xeon).", "starts for a second search with the learned potential PET-MAD and D3(BJ) (122 atoms): 162 s on 8 vCPUs (Intel Xeon).", "searches for saddles and their ends with a learned potential, and not DFT (122 atoms): 16 s on one shared H100.", "single points on a second search's paths with the learned potential PET-MAD and D3(BJ) (122 atoms): 40 s on 4 vCPUs (AMD EPYC).", "search for the lowest product with the learned potential PET-MAD and D3(BJ) (122 atoms): 402 s on 16 vCPUs (AMD EPYC).", "first guesses at the step's saddles with the learned potential PET-MAD and D3(BJ) (122 atoms): 293 s on 16 vCPUs (AMD EPYC).", "relaxations with a learned potential, and not DFT (122 atoms): 37 s on one shared H100.", "checks of the proposed structures with the learned potential PET-MAD and D3(BJ) (122 atoms): 24 s on 8 vCPUs (AMD EPYC).", "single points of a molecule or a capped cluster in HSE06-D3(BJ), ωB97M-V, r²SCAN+rVV10, in a triple-zeta basis, in PySCF, 4 runs (36 to 38 atoms): 367 to 523 s each on 16 vCPUs (AMD EPYC, Intel Xeon).", "single points of a molecule or a capped cluster in HSE06-D3(BJ), ωB97M-V, r²SCAN+rVV10, in a triple-zeta basis, in PySCF (2 atoms): 6 s on 8 vCPUs (AMD EPYC)."]}